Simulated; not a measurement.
{"formula": "CaPd2As2", "space_group": "I4/mmm", "property": "shifts of the vibrations at Γ with pressure", "method": {"name": "harmonic modes at Γ, from force constants by perturbation theory in r²SCAN, in cells with 2% less and more volume, with the shape and atoms relaxed", "program": "The DFT code, with our own scripts for the modes and their slopes", "known_error": "In our only test on a metal, Sb, the slope was nearly twice the measured one, while in 14 insulators without moments, half of 62 measured slopes, all under 10 cm⁻¹ per GPa, were met within 0.4."}, "notes": ["A Grüneisen parameter is −d ln ν/d ln V, and a slope is that times the frequency over the bulk modulus, both at zero pressure and 0 K.", "Under 50 cm⁻¹ neither a Grüneisen parameter nor a slope counts as a value, since a small error in the forces can change them much.", "In our tests, two codes' Grüneisen parameters differed by up to 0.15 for lines above 170 cm⁻¹, and mostly by up to 0.4 for those from 90 to 150, and none under 90 was compared. For a line near 90 cm⁻¹ that pressure softens fast, they were −5.9 and −4.4.", "In our tests on 20 non-magnetic metals in r²SCAN, 1.5 times the k-points along each axis changed the highest line's Grüneisen parameter by 3% or less in 18, and by 10 and 14% in the other two.", "The k-points can move a metal's low modes far: in our tests a denser mesh raised one by half in one metal, and made a large imaginary one real in another."], "caution": "Some of these results are doubtful; see the notes after them.", "values": {"highest_mode_slope_cm-1_per_GPa": 7.5, "highest_mode_gruneisen_parameter": 2.99, "least_gruneisen_parameter_of_modes_from_50_cm-1": 1.96, "modes": [{"frequency_cm-1": 44, "symmetry": "Eg", "allowed_in": "Raman", "gruneisen_parameter": null, "slope_cm-1_per_GPa": null, "kinetic_energy_and_motion": "Pd 69%, As 31%"}, {"frequency_cm-1": 71, "symmetry": "B1g", "allowed_in": "Raman", "gruneisen_parameter": 2.8, "slope_cm-1_per_GPa": 2.1, "kinetic_energy_and_motion": "Pd 100%"}, {"frequency_cm-1": 132, "symmetry": "Eu", "allowed_in": "infrared", "gruneisen_parameter": 2.7, "slope_cm-1_per_GPa": 3.6, "kinetic_energy_and_motion": "Ca 74%, Pd 24%"}, {"frequency_cm-1": 148, "symmetry": "A2u", "allowed_in": "infrared", "gruneisen_parameter": 2.1, "slope_cm-1_per_GPa": 3.2, "kinetic_energy_and_motion": "Ca 51%, As 43%"}, {"frequency_cm-1": 153, "symmetry": "A2u", "allowed_in": "infrared", "gruneisen_parameter": 2.2, "slope_cm-1_per_GPa": 3.5, "kinetic_energy_and_motion": "Pd 41%, Ca 39%, As 20%"}, {"frequency_cm-1": 179, "symmetry": "Eu", "allowed_in": "infrared", "gruneisen_parameter": 2.2, "slope_cm-1_per_GPa": 4.0, "kinetic_energy_and_motion": "As 61%, Pd 23%, Ca 17%; stretches Pd–As"}, {"frequency_cm-1": 188, "symmetry": "Eg", "allowed_in": "Raman", "gruneisen_parameter": 1.96, "slope_cm-1_per_GPa": 3.8, "kinetic_energy_and_motion": "As 69%, Pd 31%; stretches Pd–As"}, {"frequency_cm-1": 243, "symmetry": "A1g", "allowed_in": "Raman", "gruneisen_parameter": 2.99, "slope_cm-1_per_GPa": 7.5, "kinetic_energy_and_motion": "As 100%; stretches As–As and Pd–As"}], "bulk_modulus_GPa": 97, "percent_change_of_axes_for_1_percent_of_volume": {"a": 0.4, "c": 0.2}}, "structure": {"cell": {"a": 4.298, "c": 10.241}, "sites": [["Ca", "2a", 0, 0, 0], ["Pd", "4d", 0, 0.5, 0.25], ["As", "4e", 0, 0, 0.3804]], "relaxed_in": "r²SCAN", "starting_structure": "a calculated one from the Materials Project"}, "ground_state": {"method": "r²SCAN", "program": "dft", "energy_above_hull_meV_per_atom": 15, "magnetic_order": "none"}, "notes_on_the_results": {"notes": ["If it's really a metal, free electrons largely hide the infrared lines.", "A separate calculation of its harmonic spectrum, by frozen waves, found no imaginary mode at its own wavevectors."]}, "run_times": {"this_property": ["r²SCAN relaxation in a fixed cell, 5 runs (5 atoms, 972 k-points): from 13 s (1 step) to 21 s (3 steps) on 4 vCPUs (AMD EPYC), summing to 83 s.", "r²SCAN DFPT Γ-point phonons with their ground state, 3 runs (5 atoms, 972 k-points): 2.0 to 2.3 min each on 16 vCPUs (AMD EPYC), summing to 6.5 min.", "Together these used 1.8 vCPU-hours."]}}